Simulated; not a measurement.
{"formula": "Ca2CuBe2P3", "space_group": "P6_3/mmc", "property": "electric field gradients and quadrupole couplings", "method": {"name": "r²SCAN", "program": "dft", "known_error": "In our tests on 74 crystals, 83 quadrupole couplings of various elements lay typically 10% from the measured ones, and within 25% four times in five, though small ones can be far off."}, "notes": ["The gradients are for atoms at rest. Vzz is the tensor's principal value of largest size. A coupling is the size of eQVzz/h, for the isotope's tabulated quadrupole moment Q (Stone, IAEA, INDC(NDS)-0833, 2021). A site's number counts its element's sites in the structure's order."], "caution": "Some of these results are doubtful; see the notes after them.", "values": {"sites": {"Ca": {"Vzz_1e21_V_per_m2": -0.83, "asymmetry": 0.0, "isotope": "43Ca", "quadrupole_coupling_size_MHz": 0.82, "highest_NQR_line_MHz": 0.176}, "Cu": {"Vzz_1e21_V_per_m2": 13.8, "asymmetry": 0.0, "Vzz_axis": "along c", "isotope": "63Cu", "quadrupole_coupling_size_MHz": 73.4, "highest_NQR_line_MHz": 36.7}, "Be": {"Vzz_1e21_V_per_m2": -0.09, "asymmetry": 0.0, "isotope": "9Be", "quadrupole_coupling_size_MHz": 0.117, "highest_NQR_line_MHz": 0.058}, "P1": {"Vzz_1e21_V_per_m2": 0.69, "asymmetry": 0.0}, "P2": {"Vzz_1e21_V_per_m2": -1.43, "asymmetry": 0.0}}}, "structure": {"cell": {"a": 3.869, "c": 21.077}, "sites": [["Ca", "4e", 0, 0, 0.1543], ["Cu", "2c", "1/3", "2/3", 0.25], ["Be", "4f", "1/3", "2/3", 0.5381], ["P", "2d", "1/3", "2/3", 0.75], ["P", "4f", "1/3", "2/3", 0.067]], "relaxed_in": "r²SCAN", "starting_structure": "a calculated one, made by putting other elements into a structure from the Materials Project or the Crystallography Open Database and relaxing it with the learned potential PET-OMat"}, "ground_state": {"method": "r²SCAN", "program": "dft", "energy_above_hull_meV_per_atom": 25, "magnetic_order": "none"}, "notes_on_the_results": {"notes": ["By Löwdin's projections, Cu's d orbitals hold 9.72 electrons, and dxy + dx²−y² − (dxz + dyz)/2 − dz² is −0.03, with z along the axis of Vzz. These counts move charge from anions to cations, so they compare only between sites with like neighbours, and to about 0.03 electron. A positive imbalance makes Vzz more positive, but uneven p orbitals, which aren't counted, often outweigh it.", "At Ca, Be, P1 and P2, a coarser mesh of k-points may change the gradient by up to a quarter, or by 0.04 × 10²¹ V/m² where it is small.", "The remaining notes are on the crystal's structure and ground state.", "The ground state's bands, in r²SCAN, touch or overlap only slightly, and that functional can close a real gap."]}, "run_times": {"this_property": ["r²SCAN single point with electric field gradients (16 atoms, 867 k-points): 10 s on 16 vCPUs (Intel Xeon).", "r²SCAN single point with electric field gradients (16 atoms, 507 k-points): 31 s on 4 vCPUs (Intel Xeon).", "r²SCAN single point (16 atoms, 507 k-points): 40 s on 4 vCPUs (Intel Xeon).", "Together these used 7.4 vCPU-minutes."]}}